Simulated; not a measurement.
{"formula": "V2C", "space_group": "P-3m1", "property": "phonon spectrum", "method": {"name": "harmonic phonons by finite displacements in r²SCAN", "program": "The DFT code for the forces and phonopy 4.13 for the interpolation, with our own scripts for the force constants and sums", "known_error": "In our tests on crystals that r²SCAN makes metals without moments, the entropy at 298 K was typically 2% from the measured one and at worst 13% too low (13 crystals), the highest optical frequency at Γ, without any longitudinal shift, typically 4% and at worst 14% (14), and the zone's boundary wasn't tested."}, "notes": ["The force constants are from frozen waves at 8 distinct wavevectors, on a superlattice that is at least 9 Å across.", "The electrons are smeared by 0.15 eV, which weakens any anomaly that comes from the Fermi surface.", "On a superlattice under 10 Å across the displacements may be off by 5% or more, since it has few of the long waves on which they rest.", "The sums over the modes are given whether or not the crystal survives to each temperature, and leave out anharmonicity, thermal expansion and the electrons' part.", "The k-points can move a metal's low modes far: in our tests a denser mesh raised one by half in one metal, and made a large imaginary one real in another.", "An instability that the Fermi surface causes between the calculated wavevectors could be missed, as could a weak one to a uniform strain.", "The Debye temperature is that of a Debye spectrum with the same mean frequency, and can lie far from the usual one, which rests on the sound waves.", "The dispersion's lines are in the reciprocal axes of the conventional cell, and run from Γ up to the wave that doubles the primitive cell. A point with * is interpolated, which is least sure for the lowest branches, and can make a real mode imaginary. On a superlattice under 10 Å across, a low mode with * can be off by half or more, as one was in our test of HfVGe.", "The remaining notes are on the crystal's structure and ground state.", "A real form can lie above another if it is made at high pressure or temperature. DFT can also misrank two forms, as r²SCAN puts rutile above anatase, and hcp Co above bcc."], "caution": "The crystal's structure or ground state is in some doubt; see the notes after the results.", "values": {"has_imaginary_modes": false, "highest_frequency_cm-1": 734, "optical_frequencies_at_gamma_cm-1": [217, 217, 381, 668, 684, 684], "frequencies_at_zone_boundary_cm-1": {"A": [97, 97, 232, 232, 265, 344, 666, 676, 676], "L": [248, 253, 254, 267, 332, 389, 626, 690, 726], "M": [252, 255, 255, 291, 333, 387, 624, 679, 733]}, "dispersion_cm-1": {"(ζ, 0, 0)": {"ζ = 0": [0, 0, 0, 217, 217, 381, 668, 684, 684], "ζ = 1/8*": [71, 87, 142, 227, 251, 375, 664, 678, 681], "ζ = 1/4": [151, 166, 246, 255, 303, 361, 651, 678, 683], "ζ = 3/8*": [219, 226, 257, 300, 332, 366, 633, 678, 714], "ζ = 1/2": [252, 255, 255, 291, 333, 387, 624, 679, 733]}, "(ζ, ζ, 0)": {"ζ = 0": [0, 0, 0, 217, 217, 381, 668, 684, 684], "ζ = 1/6*": [160, 198, 256, 281, 308, 355, 645, 677, 693], "ζ = 1/4": [231, 255, 279, 304, 316, 360, 630, 692, 726], "ζ = 1/3*": [269, 269, 286, 302, 302, 360, 628, 721, 721], "ζ = 1/2": [252, 255, 255, 291, 333, 387, 624, 679, 733]}, "(0, 0, ζ)": {"ζ = 0": [0, 0, 0, 217, 217, 381, 668, 684, 684], "ζ = 1/8*": [37, 37, 89, 219, 219, 379, 668, 683, 683], "ζ = 1/4*": [69, 69, 171, 225, 225, 371, 667, 680, 680], "ζ = 3/8*": [90, 90, 230, 230, 235, 356, 666, 677, 677], "ζ = 1/2": [97, 97, 232, 232, 265, 344, 666, 676, 676]}}, "density_of_states": {"bin_width_cm-1": 40, "percent_of_modes": [0, 0, 1, 2, 4, 10, 20, 12, 9, 7, 0, 0, 0, 0, 0, 7, 10, 13, 4]}, "mean_frequency_cm-1": 406, "mean_frequency_by_element_cm-1": {"V": 283, "C": 650}, "debye_temperature_of_the_mean_frequency_K": 778, "widest_gap_cm-1": 227, "branch_groups": [{"branches": 6, "range_cm-1": [0, 389], "kinetic_energy_percent": {"V": 97}}, {"branches": 1, "range_cm-1": [616, 668], "kinetic_energy_percent": {"C": 91}}, {"branches": 2, "range_cm-1": [675, 734], "kinetic_energy_percent": {"C": 95}}], "zero_point_energy_meV_per_atom": 75.4, "vibrational_free_energy_meV_per_atom": {"50 K": 75, "100 K": 75, "200 K": 69, "298 K": 56, "600 K": -16, "1000 K": -167}, "vibrational_entropy_J_per_K_mol_atoms": {"50 K": 0.3, "100 K": 2.4, "200 K": 9.1, "298 K": 15.5, "600 K": 29.9, "1000 K": 42.0}, "isochoric_heat_capacity_J_per_K_mol_atoms": {"50 K": 1.0, "100 K": 5.8, "200 K": 13.7, "298 K": 18.0, "600 K": 22.7, "1000 K": 24.1}, "isochoric_specific_heat_at_298_K_J_per_g_K": 0.475, "mean_on_site_force_constant_N_per_m": {"V": 267, "C": 308}, "rms_displacement_along_one_axis_at_298_K_Å": {"V": 0.054, "C": 0.059}, "rms_displacement_along_one_axis_at_0_K_Å": {"V": 0.036, "C": 0.049}, "rms_displacement_by_axis_at_298_K_Å": {"V": {"c": 0.052, "perpendicular to c": 0.055}, "C": {"c": 0.062, "perpendicular to c": 0.057}}}, "measured": ["Measured on V2C (phase not stated): Debye temperature 490 K (calorimetric, low-temperature specific heat).", "Measured on VC0.5 (alloy, orthorhombic, Pbcn): Debye temperature 490 K (calorimetric).", "Measured on V2C (phase not stated): heat capacity 58.72 J/(mol K) (298 K).", "Measured on V2C (phase not stated): heat capacity 55.9 J/(mol K) (298 K).", "Measured on V2C (phase not stated): standard entropy 17 J/(K·mol of atoms) (298 K).", "Measured on V2C (phase not stated): standard entropy 59.83 J/(mol K) (298 K).", "Measured on V2C (phase not stated): standard entropy 51 J/(mol K) (298 K)."], "structure": {"cell": {"a": 2.877, "c": 4.502}, "sites": [["V", "2d", "1/3", "2/3", 0.2543], ["C", "1a", 0, 0, 0]], "relaxed_in": "r²SCAN", "starting_structure": "a calculated one from the Materials Project"}, "ground_state": {"method": "r²SCAN", "program": "dft", "energy_above_hull_meV_per_atom": 12, "magnetic_order": "none"}, "notes_on_the_results": {"notes": ["The zone's boundary is listed only where a wave doubles the cell. The softest mode there has 91% of its kinetic energy on V, and moves the atoms mostly perpendicular to c.", "The remaining notes are on the crystal's structure and ground state.", "The crystal lies 12 meV per atom above another structure of this formula, one built by analogy with a form of Nb₂C, in space group Pnma."]}, "run_times": {"this_property": ["r²SCAN single point (3 atoms, 5,600 k-points): 7 s on 4 vCPUs (Intel Xeon).", "r²SCAN single point, 26 runs: from 20 s (3 atoms, 5,600 k-points) to 2.4 min (12 atoms, 1,400 k-points) on 16 vCPUs, summing to 26 min.", "phonopy, phonon spectrum and thermal properties from given force constants (3 atoms): 2 s on 4 vCPUs (Intel Xeon).", "phonopy, phonon density of states from given force constants (3 atoms): 2 s on 4 vCPUs (Intel Xeon).", "phonopy, phonon dispersion from given force constants (3 atoms): 1 s on 4 vCPUs (Intel Xeon).", "Together these used 7.0 vCPU-hours."]}}